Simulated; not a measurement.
{"formula": "Ag2HgSnSeS3", "space_group": "Cm", "property": "surface energy and band edges", "of": {"face": "(1 1 -1)", "terminations": ["half a plane of Hg, with S at 0.61 Å beneath it as cut", "half a plane of Hg, with S at 0.79 Å beneath it as cut"]}, "method": {"name": "r²SCAN+rVV10 on a slab", "program": "dft"}, "notes": ["The cut leaves half of one plane on each side, and a face that ends in a whole plane can have very different values.", "The cut breaks 5.2 Ag–S (2.50 to 2.53 Å), 3.9 Hg–S (2.58 to 2.61 Å) and 1.3 Hg–Se (2.63 Å) bonds per nm², for the two new faces together.", "The slab's two sides differ, so its energy and stress are their means, and any pair of numbers is in the order of the terminations.", "The slab is bare and stoichiometric. A learned potential (PET-OMat) chose its cut and starting positions, from which r²SCAN+rVV10 relaxed it, with its middle held.", "The values leave out spin–orbit coupling.", "The remaining notes are on the crystal's structure and ground state.", "r²SCAN+rVV10 puts Cu's and Ag's filled d levels too high, so such a compound's gap is typically 0.6 to 1.1 eV too narrow, and can close."], "caution": "Some of these results are doubtful; see the notes after them.", "values": {"mean_surface_energy_J_per_m2": null, "ionisation_energy_eV": null, "electron_affinity_eV": null}, "structure": {"cell": {"a": 8.248, "b": 8.095, "c": 7.247, "beta": 124.25}, "sites": [["Ag", "4b", 0, 0.2255, 0], ["Hg", "2a", 0.467, 0, 0.4842], ["Sn", "2a", 0.9743, 0, 0.4834], ["Se", "2a", 0.3469, 0, 0.7519], ["S", "2a", 0.8492, 0, 0.7147], ["S", "4b", 0.3644, 0.2616, 0.2384]], "relaxed_in": "r²SCAN+rVV10", "starting_structure": "a calculated one from the Open Quantum Materials Database", "slab": {"atoms": 48, "thickness_A": 15.6, "surface_cell": {"a": 7.23, "b": 11.0, "gamma": 104.5}}}, "ground_state": {"method": "r²SCAN+rVV10", "program": "dft", "energy_above_hull_meV_per_atom": 31, "magnetic_order": "none"}, "notes_on_the_results": {"notes": ["More than 3.5 Å below the face, neighbouring atoms move 0.5 Å against each other as the slab relaxes, so it may no longer be a piece of this crystal. So its figures are unreliable, and none is given as a value."], "on_the_method": {"known_error": "None applies, since it gives no value."}}, "run_times": {"this_property": ["The learned potential PET-OMat, first guess at the structure, which DFT may not use (8 atoms): 9 s on 4 vCPUs (AMD EPYC).", "The learned potential PET-OMat, screening and relaxations of candidate slabs, 4 runs (at most 128 atoms): from 42 s (1 face) to 4.3 min (14 faces) on 16 vCPUs (AMD EPYC), summing to 8.0 min.", "r²SCAN+rVV10 single point, 14 runs: from 22 s (16 atoms, 84 k-points) to 4.6 min (64 atoms, 40 k-points, cell with vacuum) on 16 vCPUs (AMD EPYC), summing to 22 min.", "r²SCAN+rVV10 single point, 2 runs (8 atoms): 23 s (150 k-points) and 25 s (144 k-points) on 4 vCPUs (AMD EPYC).", "r²SCAN+rVV10 relaxation in a fixed cell, 4 runs (cell with vacuum): from 58 s (24 atoms, 16 k-points, 7 steps) to 2.7 min (64 atoms, 12 k-points, 6 steps) on 16 vCPUs (AMD EPYC), summing to 6.7 min.", "r²SCAN+rVV10 single point with band energies (64 atoms, 12 k-points, bands at 17 k-points, cell with vacuum): 2.4 min on 16 vCPUs (AMD EPYC).", "r²SCAN+rVV10 single point with band energies, 2 runs (8 atoms, bands at 1 k-point): 12 s (75 k-points) and 13 s (100 k-points) on 4 vCPUs (AMD EPYC).", "HSE06 single point with band energies, 2 runs (8 atoms, 75 k-points): 32 s (bands at 1 k-point) and 37 s (bands at 5 k-points) on 16 vCPUs (AMD EPYC).", "HSE06 single point, 2 runs: 54 s (8 atoms, 75 k-points) and 69 min (48 atoms, 6 k-points, cell with vacuum) on 16 vCPUs (AMD EPYC).", "Together these used 29 vCPU-hours.", "These runs were for 4 cuts of its faces together."]}}